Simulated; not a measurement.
{"formula": "Sr3Hg2", "space_group": "P4/mbm", "property": "optical response and colour of a metal", "method": {"name": "r²SCAN", "program": "dft", "known_error": "In our tests on 21 metals, its reflectance near 633 nm missed the measured one by 4 percentage points in the median, but by 19 to 28 in copper, TiN and AuAl₂, and in an earlier test by 38 in VN."}, "notes": ["The spectrum is that of independent particles, without local fields or spin–orbit coupling. The free electrons' damping isn't calculated, but taken as 0.1 eV. The transitions between bands are smeared by 0.1 eV, and their lifetimes, which would smooth peaks and dips, are left out.", "A reflectance is a flat surface's at normal incidence, and the colour is that of its mirror reflection in daylight. They and ε are means over polarisations. The film is free-standing and has that mean ε, and the sunlight is AM1.5G. The sphere is far smaller than the wavelength, and a value for a range is a mean over photon energy. The dip is the lowest clear local minimum from 390 to 750 nm, and its place is only rough.", "The lowest plasmon is taken as the first energy at which ε₁ rises through zero with an ε₂ under 2, or under 5 if that zero is sharp. The strongest peak of energy loss can lie far higher."], "structure": {"cell": {"a": 8.89, "c": 4.604}, "sites": [["Sr", "2a", 0, 0, 0], ["Sr", "4h", 0.1561, 0.6561, 0.5], ["Hg", "4g", 0.3613, 0.8613, 0]], "relaxed_in": "r²SCAN", "starting_structure": "a calculated one from the Materials Project"}, "values": {"unscreened_plasma_energy_of_free_electrons_eV": 2.96, "least_unscreened_plasma_energy_over_polarisations_eV": 2.67, "polarisation_of_plasmon_and_onset": "along c", "lowest_plasmon_eV": 3.99, "interband_onset_eV": null, "width_of_clear_window_above_plasmon_eV": 0.0, "reflectance_percent": {"450 nm": 77, "550 nm": 67, "633 nm": 71, "650 nm": 71}, "permittivity_at_633_nm": {"ε1": -10, "ε2": 8.4}, "dip_in_reflectance": {"wavelength_nm": 550, "reflectance_percent": 67}, "interband_ε2": {"0.5 eV": 61, "0.75 eV": 54, "1 eV": 39, "1.25 eV": 24, "1.5 eV": 17, "2 eV": 7.8, "3 eV": 1.5, "5 eV": 3.9}, "plasmonic_quality_−ε1/ε2_at_633_nm": 1.2, "colour_CIELAB": {"L*": 87, "a*": 2, "b*": -5, "C*": 6}, "sunlight_absorbed_by_an_opaque_piece_percent": 29, "daylight_through_a_10_nm_film_percent": 46, "width_of_hyperbolic_range_eV": 0.0, "absorption_of_a_small_sphere_in_water_um2_per_um3": {"400 to 700 nm": 63, "700 to 1350 nm": 5.0}, "mean_interband_ε2_from_800_to_2500_nm": 38}, "ground_state": {"method": "r²SCAN", "program": "dft", "energy_above_hull_meV_per_atom": 5, "magnetic_order": "none"}, "notes_on_the_results": {"notes": ["The free electrons' plasma energy is 2.96 eV (2.7 across c and 3.5 along c). The plasmon is given for light polarised along c, where the crystal conducts best. With the transitions between bands, the lowest plasmon lies at 3.99 eV, where that polarisation's ε₁ rises through zero and ε₂, with the free electrons' part, is 1.4. By axis, the lowest plasmons are: 3.74 eV across c and 3.99 eV along c.", "Up to 8 eV, the mean ε₂ of the transitions between bands has a local peak of 4.5 at 5.1 eV. For light polarised along c, the ε₂ of the transitions between bands is already over 1 at 0.3 eV, the lowest energy that is looked at, so no onset is given. It is over 1 at the plasmon, so no clear window, in which it would stay under 1, opens there.", "At 633 nm, depending on the polarisation, it reflects 69% across c and 75% along c, a contrast of 6 points.", "Between 0.5 and 5 eV, a small sphere of it in water absorbs with its most prominent peak at 2.97 eV, where its cross-section for each volume is 202 μm² per μm³ and ε is −3.4 + 1.5i. The sphere's plasmon needs ε₁ near −3.5 and a small ε₂.", "From 5.17 eV to 5.94 eV, ε₁ is negative for one polarisation and positive for another, and that is the widest of several such stretches. But to count as hyperbolic it has to be larger in size than ε₂ in both, and no such range is 0.05 eV wide. Within that stretch it comes nearest at 5.36 eV, where ε is −0.95 + 3.5i across c and 1.3 + 3.0i along c."]}, "run_times": {"this_property": ["r²SCAN single point with independent-particle optics (10 atoms, 160 k-points, 126 empty bands): 32 min on 4 vCPUs (Intel Xeon Platinum 8488C)."]}}